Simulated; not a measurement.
{"formula": "CaAg2S2", "space_group": "P-3m1", "property": "lattice thermal conductivity", "of": {"temperature_K": 300}, "method": {"name": "the phonons' Boltzmann equation with three-phonon, four-phonon and isotope scattering, and wave-like tunnelling between branches, on forces from r²SCAN", "program": "The DFT code, phono3py 4.13 and FourPhonon 1.3, with our own scripts for the force constants", "known_error": "In our tests near 300 K, some in PBEsol, crystals that were too anharmonic for this method or had imaginary modes came out at 0.3 to 4 times the measured value."}, "notes": ["The crystal is taken as perfectly ordered, and any mixing of its elements on one kind of site, as in a solid solution, would usually lower the conductivity, and greatly if their masses differ widely.", "Wavevectors q are in the reciprocal axes of the conventional cell.", "The remaining notes are on the crystal's structure and ground state.", "r²SCAN puts Cu's and Ag's filled d levels too high, so such a compound's gap is typically 0.6 to 1.1 eV too narrow, and can close."], "caution": "Some of these results are doubtful; see the notes after them.", "structure": {"cell": {"a": 4.175, "c": 6.862}, "sites": [["Ag", "2d", "1/3", "2/3", 0.3811], ["Ca", "1a", 0, 0, 0], ["S", "2d", "1/3", "2/3", 0.7755]], "relaxed_in": "r²SCAN", "starting_structure": "a calculated one, made by putting other elements into a structure from the Materials Project or the Crystallography Open Database and relaxing it with the learned potential PET-OMat"}, "values": {"conductivity_W_per_m_K": null}, "ground_state": {"method": "r²SCAN", "program": "dft", "energy_above_hull_meV_per_atom": 21, "magnetic_order": "none"}, "notes_on_the_results": {"notes": ["The conductivity isn't settled, since at 300 K the calculated widths of its phonons are on average 14.5% of their frequencies, and we trust this perturbation theory only up to 8%. Without four-phonon scattering, whose calculated rates are unsure once they are so high, the mean width would be 9.4%. The fitted force constants give no imaginary phonon.", "The solution itself came to 1.00 W/(m K), as a mean over directions. That and the figures below may be far off, and count as no values. In our tests, crystals that were too anharmonic mostly came out at 0.4 to 0.9 times their measured conductivities, but CuI at 4 times. The force constants were fitted to the forces in 114 randomly displaced supercells, with Born charges found by perturbation theory with r²SCAN.", "By direction, the solution came to 1.01 W/(m K) in the plane of a and b, and 0.98 along c.", "The heat capacity is 1.90 MJ/(m³ K). In displacements as large as classical thermal motion's, the cubic forces are 27% of the harmonic ones. The strongest bonds set that figure, which says little of a loosely held atom. Over all the modes, most of which carry little heat, the phonons' widths are on average 14.5% of their frequencies, and would be 9.4% without four-phonon scattering. Four-phonon collisions make 26% of the scattering of those that carry the heat.", "Half of the heat is carried by phonons below 24 cm⁻¹, and nine tenths below 170, in a spectrum that reaches 301. Half is carried by free paths of over 37 nm, in modes that hold 0.20% of the heat capacity. Half is carried by phonons that are faster than 2.1 km/s, and half by those that live longer than 18 ps. These medians follow whichever modes still carry the heat, so more scattering can raise them.", "By frequency, in steps of 25 cm⁻¹ from zero, the shares of the heat are 54, 19, 3, 1, 2, 7, 5, 3 and 3%, with 3% above 225. By branch, counted from the lowest at each wavevector, the first 6 carry 29, 19, 26, 1, 1 and 0%, and the other 9 together 24%.", "These are the 8 modes with the largest shares of the heat on this mesh of 2,601 wavevectors, each with its number of equivalent wavevectors, its frequency, speed and lifetime, and their joint share: branch 3 at q = (1/17, 0, 0), ×6, 24 cm⁻¹, 4.1 km/s, 27 ps, 9.0%; branch 3 at q = (0, 0, 1/9), ×2, 23 cm⁻¹, 4.1 km/s, 60 ps, 7.7%; branch 1 at q = (1/17, 0, 0), ×6, 12 cm⁻¹, 2.2 km/s, 59 ps, 6.0%; branch 1 at q = (0, 1/17, 1/9), ×6, 17 cm⁻¹, 2.1 km/s, 68 ps, 5.6%; branch 2 at q = (1/17, 0, 1/9), ×6, 17 cm⁻¹, 2.1 km/s, 65 ps, 5.0%; branch 1 at q = (1/17, 0, 1/9), ×6, 16 cm⁻¹, 1.9 km/s, 62 ps, 4.2%; branch 1 at q = (1/17, 1/17, 0), ×6, 19 cm⁻¹, 1.8 km/s, 67 ps, 3.4%; branch 2 at q = (1/17, 0, 0), ×6, 14 cm⁻¹, 2.5 km/s, 24 ps, 3.1%. The modes nearest Γ also stand for the longer waves that the mesh misses, so their shares, and those of the lowest frequencies, depend on the mesh. The four-phonon rates are sampled at random, so the lifetime and share of a mode that is scattered mostly that way can be far off.", "It would be 38% higher without four-phonon scattering, the same with one isotope of each element, and the same by relaxation times, which treat every collision as resisting the flow. Tunnelling between modes gives 19% of it, or 0.19 W/(m K), which is left out of the shares of the heat above. Our own correction for the longest sound waves, which phono3py's mesh samples poorly, gives 15% of the conductivity. In grains of 100 nm, whose walls scatter every phonon, it is 0.72 W/(m K), or 72% as much. That includes 0.19 W/(m K) of tunnelling, which was calculated again with the walls' scattering added to the modes' widths. Of the heat in those grains, tunnelling aside, half is carried below 35 cm⁻¹ and nine tenths below 198, and the lowest three branches carry 61%. With tunnelling, the conductivity within such a grain is 0.76 W/(m K) along a, 0.76 along b and 0.63 along c. Tunnelling isn't calculated again for the mean values without four-phonon scattering and with one isotope of each element, but is held at 0.19 W/(m K).", "By the fitted force constants, the lowest optical mode at Γ is 79 cm⁻¹, moving the atoms mostly perpendicular to c, with 94% of its kinetic energy on Ag; and the lowest mode of the waves that double the cell, at L, is 40 cm⁻¹, moving the atoms mostly perpendicular to c, with 95% of its kinetic energy on Ag. Under 40 cm⁻¹ the fit can be off by tens of cm⁻¹, and can hide a weak instability. A mode can be low because its atoms are heavy, so these shares needn't show which atom is held most loosely.", "At 300 K its phonons are strongly damped. Heat then also shifts their frequencies, which is left out, and can change the value by a third or more.", "A separate calculation of its harmonic spectrum, by frozen waves, found no imaginary mode at its own wavevectors."]}, "run_times": {"this_property": ["Drawing of randomly displaced supercells: 1 s on 4 vCPUs (AMD EPYC).", "r²SCAN single point, 112 runs: from 8 s (20 atoms, 2×2×2 k-mesh) to 27 s (30 atoms, 12 k-points) on 4 vCPUs (AMD EPYC), summing to 32 min.", "r²SCAN single point, 6 runs (30 atoms): from 12 s (18 k-points) to 23 s (36 k-points) on 16 vCPUs (AMD EPYC), summing to 98 s.", "r²SCAN DFPT permittivity and Born charges with their ground state (5 atoms, 288 k-points, further k-points of its own for the field's response): 22 s on 16 vCPUs (AMD EPYC).", "phono3py and FourPhonon, phonon Boltzmann transport with three-phonon scattering and randomly sampled four-phonon processes, after a fit of force constants to given forces (5 atoms, 2,601 three-phonon q-points): 2.7 min on 16 vCPUs (AMD EPYC).", "Together these used 3.4 vCPU-hours."]}}